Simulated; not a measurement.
{"formula": "Cs2CoCl4", "space_group": "Pnma", "property": "band gap", "method": {"name": "HSE06, without phonons or spin–orbit coupling", "program": "dft", "known_error": "In our tests on 44 magnetic insulators of 3d metals, HSE06 missed the measured gap, mostly an edge of absorption, by 0.7 eV on average, and was usually too wide."}, "notes": ["Excitations within a partly filled d shell can absorb light far below this gap.", "Coordinates of k are in the reciprocal axes of the conventional cell.", "The remaining notes are on the crystal's structure and ground state.", "r²SCAN+U+rVV10 can choose the wrong magnetic order, or give one to a crystal that really has none."], "caution": "The crystal's structure or ground state is in some doubt; see the notes after the results.", "values": {"band_gap_eV": 4.69, "gap_type": "indirect", "valence_top_at": "zone-boundary point k = (0, 0.5, 0)", "conduction_bottom_at": "Γ", "least_direct_gap_eV": 4.72, "least_direct_gap_at": "zone-boundary point k = (0, 0.5, 0)", "sizes_of_the_largest_moments_within_atomic_spheres_μB": {"Co": 2.58}}, "measured": ["Measured: ordered moment 1.7 μB (for Co, give or take 0.4, at 0.08 K, by neutron diffraction, on a single crystal).", "Measured: ordered moment 1.7 μB (orthorhombic Pnma, single crystal, for Co, 0.08 K, single-crystal neutron diffraction)."], "structure": {"cell": {"a": 9.742, "b": 7.272, "c": 12.7}, "sites": [["Cs", "4c", 0.0237, 0.25, 0.17], ["Cs", "4c", 0.3599, 0.25, 0.8982], ["Co", "4c", 0.2631, 0.25, 0.5784], ["Cl", "4c", 0.1873, 0.25, 0.4096], ["Cl", "4c", 0.4945, 0.25, 0.6044], ["Cl", "8d", 0.1717, -0.0035, 0.6535]], "relaxed_in": "r²SCAN+U+rVV10 (U = 2.3 eV on Co)", "starting_structure": "a calculated one from the Materials Project"}, "ground_state": {"method": "r²SCAN+U+rVV10", "program": "dft", "energy_above_hull_meV_per_atom": 0, "band_gap_eV": 3.68, "magnetic_order": "antiferromagnetic", "kind_of_order_is_decided_in_this_method": false}, "notes_on_the_results": {"notes": ["The remaining notes are on the crystal's structure and ground state.", "The magnetic order is undecided, since the lowest states are too close to rank with confidence.", "The gap depends on the order: in r²SCAN+U+rVV10 and on the same k-points, another state, with a net moment of 1.5 μB per formula unit, has a gap that is 0.06 eV narrower."]}, "run_times": {"this_property": ["HSE06 single point with band energies (28 atoms, 8 k-points, bands at 3 k-points, spin-polarised): 10 min on 32 vCPUs (AMD EPYC)."]}}